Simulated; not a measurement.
{"formula": "Mo3Cr4", "space_group": "I4/mmm", "property": "relaxed structure and formation energy", "method": {"name": "r²SCAN", "program": "dft", "known_error": "On magnetic metals in our tests, it missed measured formation enthalpies by 0.08 eV per atom and volumes by 2% on average. Its competing phases and elements may have used any of our builds. Put on one zero, their energies agreed within 0.13 meV per atom in nine of ten, but about one magnetic run in fifty ended in another state."}, "notes": ["A learned potential took the relaxation's first steps, and DFT finished it. No distortion of lower symmetry was looked for, except any that an order of spins or orbitals brings, so the crystal may be unstable against one.", "The hull is built from a list of measured and predicted phases of these elements, in the same method. Most of those were relaxed by a learned potential and then loosely by DFT, which in a few left the potential's cell as it was.", "In our tests the cohesive energies of 22 transition metals missed by 0.4 eV per atom on average, and a compound carries its elements' errors in proportion.", "The states at the Fermi level are averaged over about 0.1 eV.", "A label such as Mo1 counts that element's sites, in the structure's order.", "The formation energy is relative to bcc Mo and antiferromagnetic bcc Cr.", "Our list of phases has no other structure of this formula, so none was compared.", "r²SCAN puts the magnetic metals Cr, Fe and Co too low in energy beside many of their compounds, so one that has been made can seem unstable, most of all where that element is among its competing phases. In our tests, the formation energies of CoSb, Co₂P, Zr₂Co, HfCo₂, FeGe, FeSi and Cr₃Si lay about 0.1 to 0.2 eV per atom above measured ones, but those of Pt's alloys with Cr or Fe (CrPt₃, FePt, FePt₃ and Fe₃Pt) lay about as far below.", "r²SCAN can give a metal moments that are too large, or that the real one lacks, and can choose the wrong order."], "values": {"formation_energy_eV_per_atom": 0.152, "energy_above_hull_meV_per_atom": 152, "cohesive_energy_eV_per_atom": 4.25, "band_gap_eV": 0.0, "states_at_fermi_level_per_eV_per_atom": 0.25, "unenhanced_sommerfeld_coefficient_mJ_per_K2_per_mol_of_atoms": 0.58, "density_g_per_cm3": 8.38, "volume_Å3_per_atom": 14.03, "magnetic_order": "antiferromagnetic", "kind_of_order_is_decided_in_this_method": true, "net_moment_μB_per_formula_unit": 0.0, "dimensions_of_bonding": 3, "is_polar": false, "nearest_neighbours_Å": {"Mo–Cr": 2.62, "Cr–Cr": 2.63}, "neighbours": {"Mo1": "10 Cr (8 at 2.62 and 2 at 2.99 Å) and 4 Mo at 3.05 Å", "Mo2": "6 Cr (4 at 2.63, 1 at 3.02 and 1 at 3.07 Å) and 8 Mo (4 at 2.66 and 4 at 3.05 Å)", "Cr1": "8 Cr (4 at 2.63 and 4 at 3.05 Å) and 6 Mo (4 at 2.63, 1 at 2.99 and 1 at 3.07 Å)", "Cr2": "5 Mo (4 at 2.62 and 1 at 3.02 Å) and 9 Cr (4 at 2.63, 1 at 2.96 and 4 at 3.05 Å)"}, "lowest_mixture_of_other_formulas": [{"formula": "Cr", "share_of_atoms": 0.571}, {"formula": "Mo", "share_of_atoms": 0.429}], "energy_above_that_mixture_meV_per_atom": 152}, "structure": {"cell": {"a": 3.049, "c": 21.125}, "sites": [["Mo", "2a", 0, 0, 0], ["Mo", "4e", 0, 0, 0.287], ["Cr", "4e", 0, 0, 0.1415], ["Cr", "4e", 0, 0, 0.4299]], "relaxed_in": "r²SCAN", "before_relaxation": {"source": "a calculated one from the Alexandria database", "space_group": "I4/mmm", "cell": {"a": 3.003, "c": 21.015}, "sites": [["Mo", "2a", 0, 0, 0], ["Mo", "4e", 0, 0, 0.2899], ["Cr", "4e", 0, 0, 0.1386], ["Cr", "4e", 0, 0, 0.4282]]}}, "notes_on_the_results": {"notes": ["Its electrons could fill whole bands, but these overlap the next by at least 0.84 eV."]}, "run_times": {"relaxation_and_ground_state": ["The learned potential PET-OMat, first guess at the structure, which DFT may not use (7 atoms): 8 s on 4 vCPUs (Intel Xeon).", "r²SCAN single point, 6 runs (7 atoms, spin-polarised): from 30 s (128 k-points) to 2.3 min (512 k-points, light settings) on 4 vCPUs (Intel Xeon), summing to 8.5 min.", "r²SCAN single point (14 atoms, 256 k-points, spin-polarised, light settings): 2.9 min on 16 vCPUs (Intel Xeon).", "r²SCAN relaxation, 2 runs (7 atoms, 400 k-points): 15 s (5 steps) and 16 s (7 steps) on 4 vCPUs (Intel Xeon).", "r²SCAN relaxation, 3 runs (spin-polarised): from 12 s (14 atoms, 196 k-points, 7 steps) to 50 s (14 atoms, 243 k-points, 10 steps) on 16 vCPUs, summing to 95 s.", "r²SCAN single point, 21 runs: from 9 s (7 atoms, 484 k-points, light settings) to 62 s (14 atoms, 242 k-points, spin-polarised, light settings) on 4 vCPUs, summing to 8.6 min.", "r²SCAN single point, 10 runs (14 atoms, spin-polarised): from 13 s (200 k-points, light settings) to 64 s (324 k-points, light settings) on 16 vCPUs, summing to 5.2 min.", "r²SCAN single point with band energies (14 atoms, 512 k-points, bands at 126 k-points, spin-polarised): 35 s on 16 vCPUs (Intel Xeon).", "Together these used 3.9 vCPU-hours."]}}